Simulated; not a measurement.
{"formula": "CdIn2Te4", "space_group": "I-4", "property": "relaxed structure and ground state", "method": {"name": "optB88-vdW", "program": "VASP 6.6.1", "in_general": "The crystal is relaxed with density functional theory in VASP, a plane-wave PAW code, using optB88-vdW, a nonlocal van der Waals functional, with spin. DFT starts from a learned potential's guess (PET-MAD or PET-OMat) where that lies near the starting structure, and from the starting structure too where the guess goes far. A few collinear magnetic orders are tried wherever a moment survives, and the relaxation keeps the starting symmetry unless such an order lowers it. All this is at 0 K, for perfectly ordered crystals, without zero-point energy, spin–orbit coupling or a Hubbard U. VASP gives the energies, forces and stresses, and our own optimiser moves the atoms and the cell, with the stress corrected for the finite cutoff.", "caveats": ["Spin–orbit coupling, which is left out, may narrow this gap. In our tests on 257 tellurides, pooled over methods from PBE and r²SCAN to hybrids and G₀W₀, it took 0.2 eV off the gap in the median, and up to 0.6."]}, "values": {"volume_Å3_per_atom": 36.19, "density_g_per_cm3": 5.59, "formation_energy_eV_per_atom": -0.352, "band_gap_eV": 0.69, "least_direct_gap_eV": 0.69, "magnetic_order": "none"}, "structure": {"cell": {"a": 6.335, "c": 12.626}, "sites": [["Cd", "2a", 0, 0, 0], ["In", "2b", 0, 0, 0.5], ["In", "2c", 0, 0.5, 0.25], ["Te", "8g", 0.2206, 0.2763, 0.6387]], "relaxed_in": "optB88-vdW", "starting_structure": "a measured one from the Crystallography Open Database", "before_relaxation": {"space_group": "I-4", "cell": {"a": 6.205, "c": 12.401}, "sites": [["Cd", "2a", 0, 0, 0], ["In", "2b", 0, 0, 0.5], ["In", "2c", 0, 0.5, 0.25], ["Te", "8g", 0.24, 0.26, 0.63]]}}, "measured": ["Measured at an unlisted temperature: a = 6.205 Å and c = 12.401 Å (Hahn et al., Zeitschrift für anorganische und allgemeine Chemie 279, 241, 1955; COD 1537379). The relaxed volume is 6.1% larger. In the measured cell, the relaxed fractional coordinates put every atom within 0.20 Å of its measured place."], "notes_on_the_results": {"notes": ["Relaxed CdIn₂Te₄: space group I-4, 7 atoms in the primitive cell, 36.19 Å³ per atom, 5.59 g/cm³", "Neighbours: Cd has 4 Te at 2.86 Å [CdTe₄ tetrahedron, angles 105 to 112°]. In1 has 4 Te at 2.84 Å [InTe₄ tetrahedron, angles 104 to 112°]. In2 has 4 Te at 2.86 Å [InTe₄ tetrahedron, angles 104 to 121°]. Te has 2 In at 2.84 and 2.86 Å and 1 Cd at 2.86 Å.", "Formation energy: −0.352 eV per atom, from hcp Cd (space group P6_3/mmc), tetragonal In (space group I4/mmm) and trigonal Te (space group P3_121).", "Magnetism: no moments survive from a start with parallel spins.", "Band gap (optB88-vdW): 0.69 eV, direct, at Γ. Spin–orbit coupling, which is left out, may narrow this gap. In our tests on 257 tellurides, pooled over methods from PBE and r²SCAN to hybrids and G₀W₀, it took 0.2 eV off the gap in the median, and up to 0.6."]}, "run_times": {"this_calculation": ["VASP, optB88-vdW single point, 2 runs (7 atoms): 46 s (16 k-points, spin-polarised, light settings) and 62 s (128 k-points) on 16 vCPUs (AMD EPYC).", "The learned potential PET-OMat, finite-difference Hessian to precondition DFT's relaxation, 2 runs (7 atoms): 6 s each on 4 vCPUs (AMD EPYC).", "VASP, optB88-vdW relaxation, 2 runs (7 atoms): 1.7 min (75 k-points, 3 steps) and 2.5 min (36 k-points, 4 steps) on 16 vCPUs.", "VASP, optB88-vdW single point with band energies (7 atoms, 75 k-points, bands at 123 k-points): 2.9 min on 16 vCPUs (AMD EPYC).", "Together these used 2.4 vCPU-hours."]}}